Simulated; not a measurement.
{"material": "amorphous Ge₂₈Se₇₂", "nominal_atomic_percent": {"Ge": 28.0, "Se": 72.0}, "how_its_cells_were_made": "A learned potential (a NEP) cooled 6 melts of about 100 atoms (starting temperature 1200 K) at 0.7 K/ps, under 0.3 GPa, and another, PET-MAD, annealed them. VASP, in r²SCAN+rVV10 without spin, then relaxed each glass's atoms and volume at 0 K. The melts were cooled under a load, which was chosen to bring six trial glasses near their measured densities. So fast a quench leaves more disorder than a real glass has, and the composition may really crystallise or unmix.", "cell": "Number 5 of 6. One cell's values scatter about the glass's.", "atoms_in_the_cell": {"Ge": 28, "Se": 72}, "structure": {"method": "A learned potential's quench, last relaxed in r²SCAN+rVV10 by our DFT code.", "cubic_cell_side_angstrom": 14.467, "positions_angstrom": {"Ge": [[7.6, 11.22, 10.16], [9.77, 6.61, 5.26], [11.8, 3.14, 11.16], [4.1, 5.86, 13.53], [8.73, 4.94, 2.88], [3.86, 8.07, 7.59], [11.15, 10.9, 9.47], [13.21, 1.87, 8.07], [1.36, 14.03, 9.1], [0.98, 0.46, 5.63], [0.3, 2.75, 3.13], [12.75, 2.06, 14.41], [7.14, 8.86, 12.82], [12.31, 8.15, 7.39], [9.52, 1.32, 13.33], [3.18, 5.96, 10.2], [4.97, 4.53, 7.43], [1.87, 6.01, 2.29], [6.23, 0.01, 13.54], [6.35, 2.43, 4.93], [9.03, 7.66, 0.48], [1.58, 9.67, 2.37], [1.17, 9.25, 5.69], [3.09, 14.03, 12.16], [1.03, 8.09, 13.7], [8.33, 11.65, 7.32], [11.01, 4.72, 8.07], [12.94, 14.16, 3.13]], "Se": [[6.07, 10.77, 11.94], [10.72, 11.99, 7.38], [13.47, 14.03, 8.58], [3.06, 8.23, 9.81], [1.34, 5.39, 11.6], [3.45, 4.21, 1.91], [7.88, 2.74, 12.36], [8.9, 5.28, 0.52], [0.39, 2.58, 6.57], [3.41, 8.1, 13.31], [8.46, 13.71, 13.82], [12.83, 10.05, 12.33], [5.3, 5.36, 1.03], [9.5, 8.49, 12.74], [0.58, 4.95, 4.03], [2.89, 4.33, 8.55], [14.03, 8.07, 11.82], [5.46, 0.29, 4.35], [12.61, 4.07, 13.13], [2.54, 4.11, 13.14], [2.29, 11.78, 2.92], [0.21, 6.38, 0.63], [2.11, 11.87, 11.96], [3.22, 7.91, 2.62], [5.84, 6.71, 7.7], [2.93, 10.85, 5.31], [10.91, 8.66, 5.5], [14.26, 8.99, 3.79], [10.57, 1.98, 0.94], [6.17, 2.76, 8.46], [7.78, 2.33, 6.81], [2.21, 7.15, 6.19], [11.01, 0.91, 11.48], [13.01, 5.86, 7.41], [3.04, 0.27, 14.43], [7.11, 13.1, 8.79], [13.08, 14.22, 13.83], [0.36, 2.83, 0.8], [2.36, 11.95, 9.63], [7.75, 6.8, 4.0], [1.77, 1.07, 10.9], [5.3, 5.34, 11.45], [9.69, 11.6, 11.19], [2.06, 1.21, 3.67], [7.62, 13.72, 4.16], [11.68, 10.25, 1.45], [10.69, 13.45, 2.71], [10.99, 8.07, 1.78], [7.43, 11.6, 5.1], [4.59, 4.0, 5.16], [14.35, 13.62, 1.27], [12.6, 2.0, 3.68], [2.67, 14.19, 7.11], [6.85, 8.67, 0.7], [0.75, 10.19, 0.22], [6.22, 2.35, 13.96], [13.82, 13.24, 5.14], [14.13, 9.68, 7.53], [13.16, 11.6, 10.63], [10.86, 4.96, 3.96], [7.59, 2.84, 2.93], [13.79, 3.18, 9.91], [4.4, 10.28, 7.35], [7.21, 6.83, 11.56], [4.83, 13.35, 0.61], [7.83, 9.6, 8.44], [9.06, 5.82, 7.36], [11.23, 8.51, 9.46], [10.34, 4.79, 10.35], [5.34, 14.13, 11.35], [11.03, 11.3, 3.51], [11.03, 2.42, 7.34]]}}, "density": {"method": "The volume that VASP's r²SCAN+rVV10 gave after the learned potential's quench.", "known_error": "It was about 4% under the measured density in 32 chalcogenide glasses and films.", "g_per_cm3": 4.23}, "thermal_conductivity": {"method": "Calculated by the harmonic theory of Allen and Feldman, in r²SCAN+rVV10 without spin, by our plane-wave PAW DFT code. That relaxed the cell's atoms again at its volume, to 0.003 eV/Å, and found its force constants by perturbation theory, at 300 eV and Γ. They were interpolated to 4×4×4 wavevectors, with the long-ranged forces of the Born charges. A mode's diffusivity sums its couplings to the others by the heat flux, and we gave that sum's delta function a Gaussian's standard deviation of 0.4 meV, which is four spacings of the lower half of the modes. The modes have Bose–Einstein statistics, and the structure is frozen at every temperature. Anharmonicity, the long free paths of sound waves, any electrons' heat and a film's interfaces are left out.", "known_error": "It usually reads low, and it failed its check on changes. For about 35 chalcogenide glasses and films at room temperature, it gave a median of about 0.75 of the measured value, and 0.6 to 1.15 for eight in ten. Most bulk selenides read about 0.7, as did Ge₂Sb₂Te₅, the best-measured film, while one laboratory's films and two Te-rich glasses mostly read high. It followed the changes among bulk Ge–Ga–Se glasses, but among like tellurides it did worse than assuming none. Other temperatures are unchecked, and many such glasses soften or crystallise below 600 K.", "at_300_k_w_per_m_k": 0.145, "along_x_y_and_z_at_300_k_w_per_m_k": [0.124, 0.129, 0.181], "by_temperature_w_per_m_k": {"100 K": 0.127, "150 K": 0.137, "200 K": 0.141, "250 K": 0.143, "300 K": 0.145, "400 K": 0.146, "500 K": 0.147, "600 K": 0.147}}, "dielectric_response": {"method": "Perturbation theory in r²SCAN+rVV10 by our DFT code, on one shifted k-point, with the ions' part from the harmonic modes at Γ. One soft mode can dominate that part in a cell.", "known_error": "These weren't checked against measurements, and defect levels in a quenched cell's gap can inflate them. In 99 chalcogenide cells the electronic constant was a median 6% above that of a method in VASP, and the static one 9%.", "electronic_dielectric_constant": 6.45, "static_dielectric_constant": 9.28, "mean_born_charges_e": {"Ge": 2.37, "Se": -0.92}}, "run_times": ["r²SCAN+rVV10 relaxation, perturbation theory with a field and Allen–Feldman sums in our DFT code (100 atoms): 1,073 s on 16 vCPUs (AMD EPYC)."]}